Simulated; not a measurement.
{"formula": "MgAuZn", "space_group": "P-62m", "property": "plasma frequency and Fermi velocity", "method": {"name": "r²SCAN", "program": "The DFT code and BoltzTraP2 26.3.1", "known_error": "In our tests on 28 metals, its plasma frequencies missed the measured ones by 13% in the median and were mostly too high, most of all in the magnets Fe and FeSn, at 1.7 and 2.6 times the measured."}, "notes": ["BoltzTraP2 interpolated the bands from 680 irreducible k-points. The sums over the Fermi surface are at 300 K, without spin–orbit coupling. The plasma frequency is Drude's, unscreened. All electrons are taken to have one mean free path λ, which isn't calculated. Correlations that make electrons heavier are left out."], "caution": "The crystal's structure or ground state is in some doubt; see the notes after the results.", "structure": {"cell": {"a": 6.835, "c": 3.946}, "sites": [["Mg", "3f", 0.4155, 0, 0], ["Au", "1a", 0, 0, 0], ["Au", "2d", "1/3", "2/3", 0.5], ["Zn", "3g", 0.7497, 0, 0.5]], "relaxed_in": "r²SCAN", "starting_structure": "a calculated one from the Alexandria database"}, "values": {"plasma_frequency_eV": 6.03, "rms_fermi_velocity_1e5_m_per_s": 9.99, "resistivity_times_mean_free_path_1e-16_ohm_m2": 14.1, "lowest_plasma_frequency_eV": 5.89, "highest_plasma_frequency_eV": 6.31, "resistivity_times_mean_free_path_along_best_axis_1e-16_ohm_m2": 12.6, "resistivity_times_mean_free_path_along_worst_axis_1e-16_ohm_m2": 15.0}, "ground_state": {"method": "r²SCAN", "program": "dft", "energy_above_hull_meV_per_atom": 9, "magnetic_order": "none"}, "notes_on_the_results": {"notes": ["The plasma frequency is 5.89 eV in the ab plane and 6.31 along c, with a root mean square of 6.03. On their own k-mesh, these sums have 0.25 states per eV and atom at the Fermi level.", "The resistivity times λ is 15.0 × 10⁻¹⁶ Ω m² in the ab plane and 12.6 along c, with a harmonic mean of 14.1.", "The remaining notes are on the crystal's structure and ground state.", "The crystal lies 9 meV per atom above another structure of this formula, one from Alexandria in space group Cmcm."]}, "run_times": {"this_property": ["r²SCAN single point with band energies, 2 runs (9 atoms, 360 k-points): 20 s (bands at 56 k-points) and 35 s (bands at 126 k-points) on 4 vCPUs (AMD EPYC).", "r²SCAN single point with band energies, 5 runs (9 atoms, 360 k-points): from 12 s (bands at 288 k-points) to 27 s (bands at 320 k-points) on 16 vCPUs (AMD EPYC), summing to 1.9 min.", "BoltzTraP2, band interpolation and Boltzmann transport, 4 runs (9 atoms, 7 bands): from 13 s (126 irreducible k-points) to 19 s (288 irreducible k-points) on 4 vCPUs (AMD EPYC), summing to 61 s.", "Together these used 37 vCPU-minutes."]}}